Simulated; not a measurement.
{"formula": "ScWMn4", "space_group": "F-43m", "property": "magnetic ordering temperature, exchange couplings and magnons", "method": {"name": "r²SCAN linear response, with a classical Monte Carlo", "program": "The DFT code and UppASD 6.0.2"}, "notes": ["The spins are turned slightly, with all the electrons free to relax, and the energy is mapped on E = −Σ J e·e over pairs of unit vectors, so a positive J favours parallel spins.", "The model leaves out anisotropy, which can hold a collinear order against a small gain.", "The Curie–Weiss temperature is much rougher than an ordering temperature, and can have the wrong sign where couplings compete.", "A coupling's neighbours are the number of such pairs that an atom of its first site has, on average.", "The values leave out spin–orbit coupling.", "The remaining notes are on the crystal's structure and ground state.", "r²SCAN can give a metal moments that are too large, or that the real one lacks, and can choose the wrong order.", "r²SCAN's large moments on Mn made several metals' volumes over 5% too large in our tests."], "caution": "Some of these results are doubtful; see the notes after them.", "values": {"neel_temperature_K": null, "mean_field_temperature_K": null, "curie_weiss_temperature_K": -910, "model_keeps_the_order": false, "magnon_bandwidth_meV": null, "mean_spins_with_what_they_induce_μB": {"Mn": 2.17}, "chief_couplings": [{"pair": "Mn–Mn", "distance_Å": 2.5, "neighbours": 6, "spins": "67% opposed", "J_meV": {"from": -88.7, "to": 14.0}}, {"pair": "Mn–Mn", "distance_Å": 4.33, "neighbours": 2, "spins": "parallel", "J_meV": -24.3}, {"pair": "Mn–Mn", "distance_Å": 4.33, "neighbours": 10, "spins": "40% opposed", "J_meV": 0.2}, {"pair": "Mn–Mn", "distance_Å": 5.0, "neighbours": 2, "spins": "opposed", "J_meV": -22.2}, {"pair": "Mn–Mn", "distance_Å": 5.0, "neighbours": 4, "spins": "opposed", "J_meV": 12.6}, {"pair": "Mn–Mn", "distance_Å": 5.0, "neighbours": 6, "spins": "33% opposed", "J_meV": -8.5}, {"pair": "Mn–Mn", "distance_Å": 5.59, "neighbours": 12, "spins": "67% opposed", "J_meV": {"from": -21.6, "to": 4.4}}, {"pair": "Mn–Mn", "distance_Å": 6.62, "neighbours": 24, "spins": "33% opposed", "J_meV": {"from": -1.5, "to": 3.3}}, {"pair": "Mn–Mn", "distance_Å": 7.5, "neighbours": 18, "spins": "67% opposed", "J_meV": {"from": -4.6, "to": 2.6}}]}, "structure": {"cell": {"a": 7.075}, "sites": [["Sc", "4a", 0, 0, 0], ["W", "4c", 0.25, 0.25, 0.25], ["Mn", "16e", 0.6247, 0.6247, 0.6247]], "relaxed_in": "r²SCAN", "starting_structure": "a calculated one from the Alexandria database"}, "ground_state": {"method": "r²SCAN", "program": "dft", "energy_above_hull_meV_per_atom": 162, "magnetic_order": "antiferromagnetic"}, "notes_on_the_results": {"notes": ["In this calculation it is a metal.", "All of one atom's couplings add up to: Mn +121 meV. In such a sum each counts as positive where it favours this order. The model fades them out between 12 and 24 Å, and each sum is of the faded ones, though the chief couplings are given whole. Pairs that the crystal's symmetry relates have different couplings in this order, which no Heisenberg model on a rigid lattice would give. One cause may be that the order strains the cell, so that the pairs' lengths differ from those listed by up to 0.14 Å. The couplings are therefore averaged, and then add up to: Mn +82.3 meV. In the model, parallel spins lie 159 meV per spin above this order, with the structure held.", "In the model this order is stable against every small turn, so no spiral, canting or other order lies lower. That is for the averaged couplings. With those that were calculated, a small turn lowers this order's energy markedly, so a canted state or another order may lie lower.", "In a classical Monte Carlo (UppASD) it orders at 116 K, against 318 K in mean field. Couplings that oppose this order cancel 72% of those that favour it. The Monte Carlo's figure is sensitive to errors in that share.", "Magnons, by UppASD's linear spin-wave theory without anisotropy: their band is 144 meV wide, and the lowest branch's long waves travel at up to 24 km/s. Another branch, with little or no gap, reaches 51 km/s, by the same theory in our own scripts. The second is taken as the magnons' speed. The higher magnons would be broadened by the electrons' spin flips.", "Since the couplings that were calculated leave this order far from stable, neither its ordering temperatures nor its magnons count as values.", "The response is on a k-mesh of 500 points, with a smearing of 0.1 eV.", "A metal's distant couplings converge slowly. In our test on 142 metals of up to 16 atoms, by the force theorem, a k-mesh 1.5 times as fine, with the couplings faded out by 36 Å, changed the mean-field temperature by a median 1%. It changed those stiffnesses and magnon speeds that we would give as values by a median 3%, and one in ten by over 14%, and it reversed the order's stability against small turns in 9 of the metals.", "The remaining notes are on the crystal's structure and ground state.", "In its magnetic order, a distortion strains the crystal by up to 1.6% and shifts atoms by up to 0.04 Å, which is averaged out in the structure that is given."]}, "run_times": {"this_property": ["r²SCAN single point (12 atoms, 96 k-points, spin-polarised, light settings): 23 s on 4 vCPUs (AMD EPYC).", "r²SCAN single point with exchange couplings (12 atoms, 500 k-points, spin-polarised): 13 min on 60 vCPUs (Intel Xeon).", "UppASD, classical Heisenberg Monte Carlo temperature scan with the model's ground state and spin waves (8 spins and 10,432 couplings per cell, supercells of some thousands of spins): 8.4 min on 4 vCPUs (AMD EPYC).", "Together these used 13 vCPU-hours."]}}